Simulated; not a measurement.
{"material": "Pd(111) on C(0001) (graphite structure)", "family": "metal films on covalent crystals", "design": {"metal": "Pd(111)", "substrate": "graphite(0001)"}, "interface": "Pd(111) on C(0001) (graphite structure)", "metal_structure": "fcc", "model": "A clean film on a clean face, at 0 K. It is strained to a common cell with at least six of its atoms to a layer, and never to a smaller one or a multiple of that, even where the two lattices match, so it usually meets the face at many different sites. The work of adhesion is the work to part them, or twice the metal's surface energy if that is less. The contact angle follows from it by the Young–Dupré equation.", "method": "r²SCAN+rVV10 with PAW at 450 eV, in the DFT code. The learned potential PET-MAD searched for the face's reconstruction and the film's placing, and DFT relaxed the lowest that it found, with the ceramic's lower half held and the film's outer layers rigid. There is no dipole correction. The ceramic's surface energy is for a slab 50 Å thick, with four times the layers of the one under the film and all its atoms free, by r²SCAN+rVV10, with its own PAW datasets and a smooth cutoff centred on 450 eV, with a dipole correction and 0.05 eV of smearing. A slab half as thick gives the same within 1%. Each material's crystal, the ceramic's surface energy, the metal's and an insulator's band edges were calculated once beforehand, and aren't among this design's timed runs. The crystals and edges are from the DFT code, and a surface energy whose method isn't given above is from the DFT code.", "check_against_measurements": {"summary": "This method failed its check. The work of adhesion was compared with published wetting, mostly read at second hand. Nearly all is of liquid drops, whose works were divided by 0.78, the median ratio of the liquids' measured tensions to the calculated surface energies. On 27 pairs, changes were 0.65 J/m² off, where 0.45 was allowed and predicting none gives 0.61, and the values were 0.7 J/m² too high on average, perhaps because the measured faces were oxidised. Changes of metal on one crystal were 0.44 off, against 0.70, and changes of crystal 0.92, against 0.36. The angle was not scored, and the height and the barrier are unchecked. Only six of the listed crystals were compared, and no film of Sb, Bi or a compound.", "properties": {}}, "caution": "Some of these results are doubtful; see the notes after them.", "work_of_adhesion_J_per_m2": 0.61, "work_to_part_J_per_m2": 0.61, "work_to_part_before_sides_relax_J_per_m2": 0.61, "work_to_part_by_PET_MAD_J_per_m2": 0.29, "given_back_as_sides_relax_J_per_m2": {"film": 0.0, "ceramic": 0.0}, "contact_angle_degrees": 133, "metal_surface_energy_J_per_m2": 1.89, "ceramic_surface_energy_mean_of_both_faces_J_per_m2": 0.22, "first_layer_above_highest_ceramic_atom_angstrom": 3.1, "first_layer_to_nearest_ceramic_atom": {"Pd–C": {"least_angstrom": 3.13, "mean_angstrom": 3.18, "film_atoms": 7, "film_atoms_near_the_least": 7, "near_means_within_angstrom": 0.35}}, "in_the_top_angstrom_of_a_cell_of_the_bare_face": "2 C", "area_angstrom2": 47.0, "film_principal_strains": [0.0116, 0.0116], "angle_as_laid_between_film_shortest_in_plane_bond_and_face_shortest_repeat_degrees": 19.1, "k_mesh": [4, 4, 1], "structure_relaxed_by_PET_MAD": {"cell_angstrom": [[7.365, 0.0, 0.0], [-3.683, 6.379, 0.0], [0.0, 0.0, 31.674]], "elements": ["C", "C", "C", "C", "C", "C", "C", "C", "C", "C", "C", "C", "C", "C", "C", "C", "C", "C", "C", "C", "C", "C", "C", "C", "C", "C", "C", "C", "C", "C", "C", "C", "C", "C", "C", "C", "C", "C", "C", "C", "C", "C", "C", "C", "C", "C", "C", "C", "C", "C", "C", "C", "C", "C", "C", "C", "C", "C", "C", "C", "C", "C", "C", "C", "C", "C", "C", "C", "C", "C", "C", "C", "Pd", "Pd", "Pd", "Pd", "Pd", "Pd", "Pd", "Pd", "Pd", "Pd", "Pd", "Pd", "Pd", "Pd", "Pd", "Pd", "Pd", "Pd", "Pd", "Pd", "Pd", "Pd", "Pd", "Pd", "Pd", "Pd", "Pd", "Pd"], "positions_angstrom": [[3.646, 6.362, 5.5], [6.101, 2.109, 5.5], [4.874, 4.235, 5.5], [-1.264, 6.362, 5.5], [1.191, 2.109, 5.5], [-0.037, 4.235, 5.5], [1.191, 6.362, 5.5], [3.646, 2.109, 5.5], [2.418, 4.235, 5.5], [1.191, 0.692, 5.5], [-0.037, 2.818, 5.5], [-1.264, 4.944, 5.5], [3.646, 0.692, 5.5], [2.418, 2.818, 5.5], [1.191, 4.944, 5.5], [6.101, 0.692, 5.5], [4.873, 2.818, 5.5], [3.646, 4.944, 5.5], [0.0, 0.0, 9.065], [-1.228, 2.126, 9.065], [-2.455, 4.252, 9.065], [2.455, 0.0, 9.065], [1.228, 2.126, 9.065], [0.0, 4.252, 9.065], [4.91, 0.0, 9.065], [3.683, 2.126, 9.065], [2.455, 4.252, 9.065], [0.0, 1.418, 9.065], [-1.228, 3.544, 9.065], [-2.455, 5.67, 9.065], [2.455, 1.418, 9.065], [1.228, 3.544, 9.065], [0.0, 5.67, 9.065], [4.91, 1.418, 9.065], [3.683, 3.544, 9.065], [2.455, 5.67, 9.065], [0.02, 0.002, 12.741], [-1.208, 2.128, 12.737], [-2.436, 4.254, 12.739], [2.475, 0.002, 12.738], [1.247, 2.128, 12.737], [0.02, 4.254, 12.736], [4.93, 0.002, 12.738], [3.702, 2.128, 12.738], [2.475, 4.254, 12.74], [1.247, 0.711, 12.739], [0.02, 2.837, 12.737], [-1.208, 4.963, 12.738], [3.702, 0.711, 12.737], [2.475, 2.837, 12.738], [1.247, 4.963, 12.738], [6.157, 0.711, 12.739], [4.93, 2.837, 12.738], [3.702, 4.963, 12.741], [0.049, -0.008, 16.541], [-1.18, 2.119, 16.562], [-2.408, 4.246, 16.551], [2.504, -0.007, 16.56], [1.277, 2.118, 16.563], [0.049, 4.247, 16.567], [4.96, -0.006, 16.558], [3.731, 2.12, 16.566], [2.505, 4.247, 16.548], [0.049, 1.41, 16.556], [-1.179, 3.537, 16.566], [-2.407, 5.662, 16.546], [2.503, 1.411, 16.563], [1.277, 3.538, 16.565], [0.049, 5.662, 16.562], [4.96, 1.411, 16.561], [3.731, 3.539, 16.552], [2.505, 5.663, 16.542], [6.46, 5.886, 19.486], [3.83, 4.968, 19.494], [8.564, 4.049, 19.487], [4.348, 7.704, 19.492], [9.083, 6.787, 19.493], [2.255, 9.528, 19.484], [6.991, 8.61, 19.481], [8.033, 5.573, 21.717], [5.406, 4.666, 21.715], [10.139, 3.751, 21.714], [5.93, 7.4, 21.715], [3.298, 6.487, 21.716], [3.824, 9.221, 21.721], [8.562, 8.311, 21.716], [9.614, 5.273, 23.927], [6.983, 4.361, 23.927], [4.353, 3.45, 23.927], [7.51, 7.095, 23.927], [4.879, 6.184, 23.927], [5.405, 8.918, 23.927], [2.775, 8.006, 23.927], [6.457, 5.88, 26.174], [3.827, 4.969, 26.174], [8.562, 4.058, 26.174], [4.353, 7.702, 26.174], [9.088, 6.791, 26.174], [2.248, 9.525, 26.174], [6.983, 8.614, 26.174]]}, "structure_relaxed_by_DFT": {"cell_angstrom": [[7.365, 0.0, 0.0], [-3.683, 6.379, 0.0], [0.0, 0.0, 31.674]], "elements": ["C", "C", "C", "C", "C", "C", "C", "C", "C", "C", "C", "C", "C", "C", "C", "C", "C", "C", "C", "C", "C", "C", "C", "C", "C", "C", "C", "C", "C", "C", "C", "C", "C", "C", "C", "C", "C", "C", "C", "C", "C", "C", "C", "C", "C", "C", "C", "C", "C", "C", "C", "C", "C", "C", "C", "C", "C", "C", "C", "C", "C", "C", "C", "C", "C", "C", "C", "C", "C", "C", "C", "C", "Pd", "Pd", "Pd", "Pd", "Pd", "Pd", "Pd", "Pd", "Pd", "Pd", "Pd", "Pd", "Pd", "Pd", "Pd", "Pd", "Pd", "Pd", "Pd", "Pd", "Pd", "Pd", "Pd", "Pd", "Pd", "Pd", "Pd", "Pd"], "positions_angstrom": [[3.646, 6.362, 5.5], [6.101, 2.109, 5.5], [4.874, 4.235, 5.5], [-1.264, 6.362, 5.5], [1.191, 2.109, 5.5], [-0.037, 4.235, 5.5], [1.191, 6.362, 5.5], [3.646, 2.109, 5.5], [2.418, 4.235, 5.5], [1.191, 0.692, 5.5], [-0.037, 2.818, 5.5], [-1.264, 4.944, 5.5], [3.646, 0.692, 5.5], [2.418, 2.818, 5.5], [1.191, 4.944, 5.5], [6.101, 0.692, 5.5], [4.873, 2.818, 5.5], [3.646, 4.944, 5.5], [0.0, 0.0, 9.065], [-1.228, 2.126, 9.065], [-2.455, 4.252, 9.065], [2.455, 0.0, 9.065], [1.228, 2.126, 9.065], [0.0, 4.252, 9.065], [4.91, 0.0, 9.065], [3.683, 2.126, 9.065], [2.455, 4.252, 9.065], [0.0, 1.418, 9.065], [-1.228, 3.544, 9.065], [-2.455, 5.67, 9.065], [2.455, 1.418, 9.065], [1.228, 3.544, 9.065], [0.0, 5.67, 9.065], [4.91, 1.418, 9.065], [3.683, 3.544, 9.065], [2.455, 5.67, 9.065], [-0.001, 0.011, 12.495], [-1.228, 2.137, 12.496], [-2.456, 4.263, 12.495], [2.454, 0.011, 12.495], [1.227, 2.137, 12.496], [-0.001, 4.263, 12.496], [4.909, 0.011, 12.496], [3.682, 2.137, 12.496], [2.454, 4.263, 12.495], [1.227, 0.72, 12.495], [-0.001, 2.846, 12.496], [-1.228, 4.972, 12.495], [3.682, 0.72, 12.496], [2.454, 2.846, 12.495], [1.227, 4.972, 12.495], [6.137, 0.72, 12.495], [4.909, 2.846, 12.495], [3.682, 4.972, 12.495], [0.045, -0.013, 15.93], [-1.183, 2.114, 15.945], [-2.411, 4.24, 15.934], [2.5, -0.012, 15.945], [1.273, 2.114, 15.945], [0.045, 4.241, 15.946], [4.956, -0.012, 15.943], [3.727, 2.114, 15.948], [2.5, 4.241, 15.932], [0.045, 1.405, 15.943], [-1.183, 3.532, 15.948], [-2.411, 5.657, 15.932], [2.5, 1.405, 15.945], [1.273, 3.532, 15.946], [0.045, 5.658, 15.946], [4.956, 1.406, 15.945], [3.727, 3.532, 15.934], [2.501, 5.658, 15.93], [6.46, 5.881, 19.045], [3.83, 4.968, 19.061], [8.565, 4.053, 19.047], [4.353, 7.702, 19.049], [9.088, 6.788, 19.049], [2.253, 9.526, 19.046], [6.988, 8.611, 19.044], [8.038, 5.575, 21.285], [5.41, 4.666, 21.287], [10.142, 3.752, 21.287], [5.933, 7.399, 21.284], [3.302, 6.489, 21.288], [3.829, 9.221, 21.287], [8.564, 8.311, 21.285], [9.613, 5.273, 23.491], [6.983, 4.362, 23.491], [4.352, 3.451, 23.491], [7.509, 7.096, 23.491], [4.878, 6.185, 23.491], [5.404, 8.918, 23.491], [2.774, 8.007, 23.491], [6.457, 5.881, 25.738], [3.826, 4.97, 25.738], [8.561, 4.058, 25.738], [4.352, 7.703, 25.738], [9.087, 6.792, 25.738], [2.248, 9.526, 25.738], [6.983, 8.614, 25.738]]}, "notes_on_the_results": {"warnings": ["The ceramic itself would cleave for less than the work of adhesion, at 0.43 J/m².", "The film lies on a thinner slab than the surface energy is for, and wasn't tried on a thicker one.", "PET-MAD has no long-range dispersion, and widens the gaps between this crystal's layers. The lowest is held 6% too wide. DFT may have stopped before the upper ones closed, so a rise of the whole top layer isn't the film's doing, and the work to part may be a little low.", "The film lies far from the ceramic, and its relaxation tested each atom's force but not the net pull on the film. So it may lie a little high, which would make the work to part a little low."]}, "run_times": ["search of a film's placings with PET-MAD (100 atoms): 68 s on 16 vCPUs (AMD EPYC).", "r²SCAN+rVV10 relaxation of a slab, 5 runs (28 to 100 atoms): 24 to 481 s each on 16 vCPUs (AMD EPYC, Intel Xeon)."]}